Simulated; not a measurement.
{"formula": "InGaSnO5", "space_group": "P2/m", "property": "Seebeck coefficient against doping and temperature", "of": {"carriers": "electrons"}, "method": {"name": "Boltzmann equation at a constant relaxation time, on r²SCAN's bands with spin–orbit coupling", "program": "The DFT code and BoltzTraP2 26.3.1", "known_error": "In our only tests with gaps over 1 eV in r²SCAN, on three oxides and TiCoSb, whose gaps reach 2.2 eV, it fell short of all 14 measured coefficients, typically by a third. Our checks add no k-points between the lines that a note describes, so a value can occasionally be off by several times what they show, above all where many bands cross near an edge, as in a supercell."}, "notes": ["Each mass is that of one parabolic band with as many electrons and the same conductivity or Seebeck coefficient.", "The values without an axis are for grains of all orientations side by side. In so low a symmetry the axes are the conductivity's principal ones, which are found anew at each doping and temperature.", "While one sign of carrier conducts, the coefficient depends on how the relaxation time changes with energy, and not on its length. The second set of values has scattering in proportion to the density of states, which in doped crystals missed measurements by more, nearly always falling short, and sometimes had the wrong sign.", "The highest power factor is sought among the dopings of 10¹⁷ to 10²¹ per cm³ that give the coefficient the carriers' own sign, and leave the Fermi level within 0.5 eV of the gap.", "Doping only moves the Fermi level in the static crystal's bands, which is crude at 10²¹ per cm³. Phonon drag and polarons are left out, and whether the crystal can be so doped or so heated isn't calculated.", "The remaining notes are on the crystal's structure and ground state.", "The gap of an oxide of Zn, Cd, In or tetravalent Sn in r²SCAN is often half the real one."], "caution": "Some of these results are doubtful; see the notes after them.", "values": {"net_doping_per_cm3": [1e+18, 1e+19, 1e+20, 1e+21], "seebeck_coefficient_microvolt_per_K": {"300 K": [-318, -139, -37, null], "600 K": [-408, -217, -73, null], "900 K": [-462, -268, -104, null]}, "seebeck_coefficient_with_scattering_by_density_of_states_microvolt_per_K": {"300 K": [-273, -102, -19, null], "600 K": [-359, -171, -41, null], "900 K": [-410, -217, -63, null]}, "seebeck_coefficient_by_axis_microvolt_per_K": {"best conducting": {"300 K": [-318, -139, -38, null], "600 K": [-408, -218, -74, null], "900 K": [-463, -269, -106, null]}, "second": {"300 K": [-317, -139, -36, null], "600 K": [-407, -216, -72, null], "900 K": [-460, -266, -103, null]}, "third": {"300 K": [-318, -139, -37, null], "600 K": [-408, -217, -72, null], "900 K": [-461, -267, -101, null]}}, "conductivity_over_relaxation_time_1e18_per_ohm_m_s": {"300 K": [0.11, 1.1, 9.4, null], "600 K": [0.1, 1.0, 9.3, null], "900 K": [0.1, 0.99, 9.1, null]}, "conductivity_over_relaxation_time_by_axis_1e18_per_ohm_m_s": {"best conducting": {"300 K": [0.12, 1.2, 11, null], "600 K": [0.12, 1.1, 11, null], "900 K": [0.11, 1.1, 10, null]}, "second": {"300 K": [0.11, 1.0, 9.0, null], "600 K": [0.1, 0.99, 8.9, null], "900 K": [0.096, 0.95, 8.6, null]}, "third": {"300 K": [0.1, 0.99, 8.7, null], "600 K": [0.097, 0.95, 8.5, null], "900 K": [0.093, 0.92, 8.3, null]}}, "fermi_level_above_the_conduction_band_bottom_eV": {"300 K": [-0.03, 0.06, 0.29, null], "600 K": [-0.11, 0.02, 0.28, null], "900 K": [-0.22, -0.03, 0.26, null]}, "conductivity_mass_in_electron_masses": {"300 K": [0.26, 0.26, 0.3, null], "600 K": [0.27, 0.27, 0.3, null], "900 K": [0.28, 0.28, 0.31, null]}, "seebeck_mass_in_electron_masses": {"300 K": [0.25, 0.25, 0.27, null], "600 K": [0.26, 0.26, 0.27, null], "900 K": [0.26, 0.26, 0.27, null]}, "highest_power_factor_over_relaxation_time_1e10_W_per_m_K2_s": {"300 K": 2.1, "600 K": 5.7, "900 K": 10}, "doping_at_that_power_factor_per_cm3": {"300 K": 1e+19, "600 K": 3e+19, "900 K": 6e+19}, "seebeck_coefficient_at_that_power_factor_microvolt_per_K": {"300 K": -132, "600 K": -134, "900 K": -138}, "gap_of_these_bands_eV": 2.21}, "structure": {"cell": {"a": 10.911, "b": 3.216, "c": 11.845, "beta": 99.16}, "sites": [["In", "2m", 0.3819, 0, 0.3299], ["In", "2n", 0.3031, 0.5, 0.0766], ["Ga", "2m", 0.4008, 0, 0.8483], ["Ga", "2n", 0.0853, 0.5, 0.2645], ["Sn", "1a", 0, 0, 0], ["Sn", "1c", 0, 0, 0.5], ["Sn", "2n", 0.3095, 0.5, 0.5926], ["O", "2m", 0.0482, 0, 0.334], ["O", "2m", 0.1852, 0, 0.0271], ["O", "2m", 0.3012, 0, 0.706], ["O", "2m", 0.3091, 0, 0.4845], ["O", "2m", 0.4273, 0, 0.1503], ["O", "2n", 0.0035, 0.5, 0.1156], ["O", "2n", 0.1156, 0.5, 0.548], ["O", "2n", 0.2538, 0.5, 0.2567], ["O", "2n", 0.3721, 0.5, 0.9164], ["O", "2n", 0.4953, 0.5, 0.636]], "relaxed_in": "r²SCAN", "starting_structure": "a calculated one from the Materials Project"}, "ground_state": {"method": "r²SCAN", "program": "dft", "energy_above_hull_meV_per_atom": 15, "magnetic_order": "none"}, "notes_on_the_results": {"notes": ["The bands have a gap of 2.21 eV, against a gap of 2.21 eV without spin–orbit coupling.", "Within 0.3 eV of their bottom, the conduction bands have minima at Γ (one valley).", "The sums count the calculated bands' states within 1.2 eV of the band edges, with BoltzTraP2's limit on the Fermi function's argument (fd._FD_XMAX) set to 60. For the second set, our script finds the mean squared velocity at each energy in bins of 0.005 meV, on up to eight randomly shifted k-meshes.", "BoltzTraP2 interpolated the bands from 314 k-points that symmetry leaves distinct, and misses further points near the edges by about 1 meV. The crystal's lattice planes lie up to 11.7 Å apart, so each k-point near a band edge was put on a line of 12 across the zone, at right angles to those planes. As a check, the sums were repeated with lines of half as many, and with a Fourier series that is smoother from one line to the next, each time with other random shifts. That changes the given tables of Seebeck coefficients and conductivities by 1% or less, with a coefficient's size taken as at least 86 μV/K and at most 500.", "A null Seebeck coefficient at one doping is where the Fermi level would lie over 0.5 eV beyond the gap, which wasn't calculated."]}, "run_times": {"this_property": ["r²SCAN+SOC single point with band energies, 5 runs (32 atoms, 24 k-points): from 35 s (bands at 35 k-points) to 9.0 min (bands at 103 k-points) on 16 vCPUs, summing to 16 min.", "BoltzTraP2, band interpolation and Boltzmann transport, 3 runs (32 atoms, 23 bands): from 15 s (224 irreducible k-points) to 16 s (314 irreducible k-points) on 4 vCPUs (Intel Xeon), summing to 46 s.", "BoltzTraP2, band interpolation and search for valleys (32 atoms, 23 bands, 113 irreducible k-points): 2 s on 4 vCPUs (Intel Xeon).", "Together these used 4.4 vCPU-hours."]}}